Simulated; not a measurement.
{"formula": "FePd2Ag", "space_group": "P4/mmm", "property": "magnetic moments under pressure", "method": {"name": "r²SCAN, from cells of slightly less and more volume with the shape and atoms relaxed, at 0 K", "program": "dft", "known_error": "In our tests of r²SCAN on three strongly magnetic metals, the net moment's fall with pressure was within 12% of the measured one in two of them, but three times too small in YFe₂, and in 29 crystals whose d ln m/d ln V was 1 or more, another meta-GGA found no magnetic order in half, and typically differed by a factor of two in the rest."}, "notes": ["The remaining notes are on the crystal's structure and ground state.", "r²SCAN can give a metal moments that are too large, or that the real one lacks, and can choose the wrong order."], "values": {"log_moment_slope_with_log_volume": 0.17, "hydrostatic_bulk_modulus_GPa": 149}, "structure": {"cell": {"a": 2.907, "c": 7.122}, "sites": [["Fe", "1a", 0, 0, 0], ["Pd", "2h", 0.5, 0.5, 0.2223], ["Ag", "1b", 0, 0, 0.5]], "relaxed_in": "r²SCAN", "starting_structure": "a calculated one from the Alexandria database"}, "ground_state": {"method": "r²SCAN", "program": "dft", "energy_above_hull_meV_per_atom": 0, "magnetic_order": "ferromagnetic"}, "notes_on_the_results": {"notes": ["With 2% less and more volume (steps of 0.02 in ln V), and the shape and atoms relaxed, in the same magnetic order, the pressure changes by +3.15 and −2.81 GPa, which is a bulk modulus of 149 GPa. Each 1% of volume changes a by 0.34% and c by 0.32%.", "The integral of the spin density's size, which is 1.07 μB per atom, changes by −0.35% when squeezed and by +0.33% when stretched, so d ln m/d ln V is 0.17. The net moment changes by −0.011 and +0.011 μB per formula unit."]}, "run_times": {"this_property": ["r²SCAN relaxation in a fixed cell, 5 runs (4 atoms, 3,468 k-points, spin-polarised): from 11 s (1 step) to 23 s (3 steps) on 16 vCPUs (AMD EPYC), summing to 86 s."]}}